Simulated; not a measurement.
{"formula": "Rb3AgMn2Br9", "space_group": "P-3m1", "property": "band gap", "method": {"name": "HSE06, without phonons or spin–orbit coupling", "program": "dft", "known_error": "In our tests HSE06 and r²SCAN disagreed on which magnets are half-metals, as on Co₂MnSi and Co₂FeSi, and we have no test of one spin's gap against measurement."}, "notes": ["HSE06 exaggerates a metal's splitting of the spins, and can make a half-metal of one that really has no such gap, or no moments.", "The calculation keeps the crystal's symmetry, so it could miss a gap that needs orbitals or charges to order, or atoms to pair.", "The remaining notes are on the crystal's structure and ground state.", "r²SCAN+U+rVV10 can choose the wrong magnetic order, or give one to a crystal that really has none."], "caution": "The crystal's structure or ground state is in some doubt; see the notes after the results.", "values": {"band_gap_eV": 0.0, "gap_of_one_spin_eV": 4.62, "sizes_of_the_largest_moments_within_atomic_spheres_μB": {"Mn": 4.39, "Ag": 0.13}}, "structure": {"cell": {"a": 7.515, "c": 9.222}, "sites": [["Rb", "1a", 0, 0, 0], ["Rb", "2d", "1/3", "2/3", 0.3386], ["Ag", "1b", 0, 0, 0.5], ["Mn", "2d", "1/3", "2/3", 0.8323], ["Br", "3e", 0.5, 0, 0], ["Br", "6i", 0.1698, 0.8302, 0.6726]], "relaxed_in": "r²SCAN+U+rVV10 (U = 1.7 eV on Mn)", "starting_structure": "a calculated one from the Alexandria database"}, "ground_state": {"method": "r²SCAN+U+rVV10", "program": "dft", "energy_above_hull_meV_per_atom": 18, "band_gap_eV": 0.0, "magnetic_order": "ferromagnetic"}, "notes_on_the_results": {"notes": ["It is a half-metal in HSE06: the minority spin has a gap of 4.62 eV, with the Fermi level about 1.0 eV above the gap's lower edge.", "In r²SCAN+U+rVV10 it is a half-metal too.", "The remaining notes are on the crystal's structure and ground state.", "The Mn ions lie on a symmetry axis and, by a rough count from the net moment, may have their d level partly filled, and no run started from a Jahn–Teller distortion that alternates from ion to ion. So r²SCAN+U+rVV10 could have missed a gap that needs such a distortion, or an order of the orbitals or charges.", "The ground state's Fermi level lies about 0.6 eV below a gap of about 1.8 eV, with 1 hole between them for every 15 atoms.", "The crystal comes out as a metal with its U, which suits insulators: a U favours moments, and an order of charges or orbitals that would open a gap can be missed."]}, "run_times": {"this_property": ["HSE06 single point with band energies (15 atoms, 36 k-points, bands at 4 k-points, spin-polarised): 62 s on 16 vCPUs (AMD EPYC).", "HSE06 single point with band energies (15 atoms, 36 k-points, bands at 4 k-points, spin-polarised): 1.7 min on 32 vCPUs (Intel Xeon).", "PBEsol+U single point, 2 runs (15 atoms, 9 k-points, spin-polarised): 10 s each on 4 vCPUs (Intel Xeon).", "PBEsol+U search for the lowest filling of the orbitals (15 atoms, 9 k-points, spin-polarised, light settings): 10 s on 4 vCPUs (Intel Xeon).", "Together these used 74 vCPU-minutes."]}}